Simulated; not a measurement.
{"formula": "ScHfIrGa", "space_group": "P4mm", "property": "Bader charges", "method": {"name": "r²SCAN, with Bader's analysis of the density", "program": "our DFT code", "known_error": "In our tests on over 100 crystals, our DFT code's and VASP's mean charges of an element differed by 0.01 e in the median, and by about 0.3 e at most, in perchlorates, where our DFT code's match a calculation with all the electrons."}, "notes": ["A Bader charge is not an oxidation state: in a salt it's usually smaller, and in an alloy it also counts how the atoms share the space.", "Our own script averages the atoms' charges, and gives any maximum of the density on a bond between two like atoms of a non-metal or metalloid to those atoms.", "Electrons between the atoms, as in an electride, count as an atom's unless the density has a maximum there.", "The values leave out spin–orbit coupling."], "values": {"mean_charges_e": {"Sc": 1.53, "Hf": 1.52, "Ir": -1.96, "Ga": -1.09}, "mean_basin_volumes_Å3": {"Sc": 10.8, "Hf": 13.9, "Ir": 24.9, "Ga": 21.5}}, "structure": {"cell": {"a": 3.331, "c": 6.412}, "sites": [["Sc", "1a", 0, 0, 0], ["Hf", "1a", 0, 0, 0.4828], ["Ir", "1b", 0.5, 0.5, 0.2531], ["Ga", "1b", 0.5, 0.5, 0.7421]], "relaxed_in": "r²SCAN", "starting_structure": "a calculated one from the Alexandria database"}, "ground_state": {"method": "r²SCAN", "program": "our DFT code", "energy_above_hull_meV_per_atom": 101, "magnetic_order": "none"}, "run_times": {"this_property": ["Our DFT code, r²SCAN single point with Bader charges (4 atoms, 2,800 k-points): 32 s on 4 vCPUs (AMD EPYC)."]}}